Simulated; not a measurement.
{"material": "Rh(111) on V-ended VB₂(0001) (aluminium diboride structure)", "family": "metal films on ceramics with which they would react", "design": {"metal": "Rh(111)", "substrate": "VB2(0001):V"}, "interface": "Rh(111) on V-ended VB₂(0001) (aluminium diboride structure)", "metal_structure": "fcc", "model": "A clean film on a clean face, at 0 K. It is strained to a common cell with at least six of its atoms to a layer, and never to a smaller one or a multiple of that, even where the two lattices match, so it usually meets the face at many different sites. The work of adhesion is the work to part them, or twice the metal's surface energy if that is less. The contact angle follows from it by the Young–Dupré equation.", "method": "r²SCAN+rVV10 with PAW at 450 eV, in the DFT code. The learned potential PET-MAD searched for the face's reconstruction and the film's placing, and DFT relaxed the lowest that it found, with the ceramic's lower half held and the film's outer layers rigid. There is no dipole correction. Each material's crystal and surface energy, and an insulator's band edges, were calculated once beforehand, and aren't among this design's timed runs.", "check_against_measurements": {"summary": "This method failed its check. On 45 pairs that would react, changes in the work of adhesion were 1.3 J/m² from those of liquid drops, mostly read at second hand, where 0.45 was allowed and predicting none gives 0.94. Under half of the large changes had the right sign. The drops' works were divided by 0.78, for temperature. A real drop lies on the products of its reaction, while this film lies on the unreacted crystal. The angle was not scored, and the height and any barrier are unchecked.", "properties": {}}, "work_of_adhesion_J_per_m2": 5.34, "work_to_part_J_per_m2": 6.14, "work_to_part_before_sides_relax_J_per_m2": 6.42, "work_to_part_by_PET_MAD_J_per_m2": 5.7, "given_back_as_sides_relax_J_per_m2": {"film": 0.13, "ceramic": 0.16}, "contact_angle_degrees": 0, "metal_surface_energy_J_per_m2": 2.67, "ceramic_surface_energy_mean_of_both_faces_J_per_m2": 3.79, "first_layer_above_highest_ceramic_atom_angstrom": 2.09, "first_layer_to_nearest_ceramic_atom": {"Rh–B": {"least_angstrom": 3.52, "mean_angstrom": 3.62, "film_atoms": 9, "film_atoms_near_the_least": 9, "near_means_within_angstrom": 0.35}, "Rh–V": {"least_angstrom": 2.27, "mean_angstrom": 2.41, "film_atoms": 9, "film_atoms_near_the_least": 9, "near_means_within_angstrom": 0.35}}, "in_the_top_angstrom_of_a_cell_of_the_bare_face": "1 V", "area_angstrom2": 54.0, "film_principal_strains": [-0.0177, -0.0177], "angle_as_laid_between_film_shortest_in_plane_bond_and_face_shortest_repeat_degrees": 19.1, "k_mesh": [4, 4, 1], "structure_relaxed_by_PET_MAD": {"cell_angstrom": [[-7.459, 2.584, 0.0], [1.492, -7.751, 0.0], [0.0, 0.0, 27.262]], "elements": ["B", "B", "B", "B", "B", "B", "B", "B", "B", "B", "B", "B", "B", "B", "V", "V", "V", "V", "V", "V", "V", "B", "B", "B", "B", "B", "B", "B", "B", "B", "B", "B", "B", "B", "B", "V", "V", "V", "V", "V", "V", "V", "B", "B", "B", "B", "B", "B", "B", "B", "B", "B", "B", "B", "B", "B", "V", "V", "V", "V", "V", "V", "V", "Rh", "Rh", "Rh", "Rh", "Rh", "Rh", "Rh", "Rh", "Rh", "Rh", "Rh", "Rh", "Rh", "Rh", "Rh", "Rh", "Rh", "Rh", "Rh", "Rh", "Rh", "Rh", "Rh", "Rh", "Rh", "Rh", "Rh", "Rh", "Rh", "Rh", "Rh", "Rh", "Rh", "Rh", "Rh", "Rh"], "positions_angstrom": [[-2.983, -3.444, 5.5], [-4.475, -0.861, 5.5], [-5.967, 1.723, 5.5], [0.0, -3.444, 5.5], [-1.492, -0.861, 5.5], [-1.492, -6.028, 5.5], [-5.967, -3.444, 5.5], [-1.492, -4.306, 5.5], [-2.983, -1.722, 5.5], [-4.475, 0.862, 5.5], [-5.967, -1.722, 5.5], [0.0, -1.722, 5.5], [0.0, -6.889, 5.5], [-4.475, -4.306, 5.5], [-2.984, -5.167, 7.028], [-4.475, -2.584, 7.028], [-5.967, 0.0, 7.028], [-0.0, -5.167, 7.028], [-1.492, -2.584, 7.028], [-2.984, 0.0, 7.028], [1.492, -7.751, 7.028], [-2.983, -3.445, 8.507], [-4.475, -0.861, 8.507], [-5.967, 1.722, 8.507], [-0.0, -3.445, 8.507], [-1.492, -0.861, 8.507], [-1.492, -6.029, 8.507], [-5.967, -3.445, 8.507], [-1.492, -4.306, 8.507], [-2.983, -1.722, 8.507], [-4.475, 0.861, 8.507], [-5.967, -1.722, 8.507], [-0.0, -1.722, 8.507], [-0.0, -6.89, 8.507], [-4.475, -4.306, 8.507], [-2.984, -5.173, 10.005], [-4.473, -2.582, 10.004], [-5.96, -0.001, 10.004], [-0.004, -5.166, 10.003], [-1.492, -2.584, 10.004], [-2.983, 0.006, 10.003], [0.001, 0.0, 10.001], [-2.984, -3.448, 11.537], [-4.461, -0.859, 11.567], [-5.97, 1.712, 11.548], [-0.003, -3.444, 11.517], [-1.487, -0.858, 11.518], [-1.497, -6.023, 11.58], [-5.968, -3.439, 11.542], [-1.504, -4.307, 11.562], [-2.98, -1.717, 11.545], [-4.471, 0.858, 11.587], [-5.96, -1.724, 11.522], [0.005, -1.725, 11.545], [0.003, -6.877, 11.535], [-4.48, -4.308, 11.517], [-3.068, -5.153, 13.006], [-4.464, -2.612, 12.982], [-5.982, -0.067, 12.99], [0.018, -5.112, 12.984], [-1.486, -2.566, 12.97], [-2.899, 0.003, 13.002], [-0.009, 0.013, 12.973], [-3.971, -9.517, 15.041], [-4.865, -4.349, 15.025], [-8.895, -7.809, 15.027], [-4.419, -6.885, 15.133], [-9.812, -2.653, 15.196], [-6.395, -8.677, 15.018], [-9.459, -5.244, 15.221], [-7.409, -3.596, 15.091], [-6.938, -6.132, 15.018], [-5.418, -9.846, 17.376], [-6.392, -4.667, 17.383], [-2.943, -10.682, 17.386], [-5.92, -7.237, 17.358], [-3.914, -5.494, 17.405], [-7.892, -8.952, 17.38], [-3.464, -8.109, 17.41], [-8.884, -3.816, 17.42], [-8.408, -6.394, 17.382], [-8.403, -2.364, 19.574], [-7.905, -4.948, 19.574], [-5.916, -3.225, 19.574], [-7.408, -7.532, 19.574], [-5.419, -5.809, 19.574], [-3.43, -4.086, 19.574], [-4.922, -8.393, 19.574], [-2.933, -6.67, 19.574], [-2.436, -9.254, 19.574], [-3.927, -9.541, 21.762], [-4.922, -4.374, 21.762], [-8.9, -7.819, 21.762], [-4.425, -6.957, 21.762], [-9.894, -2.651, 21.762], [-6.414, -8.68, 21.762], [-9.397, -5.235, 21.762], [-7.408, -3.512, 21.762], [-6.911, -6.096, 21.762]]}, "structure_relaxed_by_DFT": {"cell_angstrom": [[-7.459, 2.584, 0.0], [1.492, -7.751, 0.0], [0.0, 0.0, 27.262]], "elements": ["B", "B", "B", "B", "B", "B", "B", "B", "B", "B", "B", "B", "B", "B", "V", "V", "V", "V", "V", "V", "V", "B", "B", "B", "B", "B", "B", "B", "B", "B", "B", "B", "B", "B", "B", "V", "V", "V", "V", "V", "V", "V", "B", "B", "B", "B", "B", "B", "B", "B", "B", "B", "B", "B", "B", "B", "V", "V", "V", "V", "V", "V", "V", "Rh", "Rh", "Rh", "Rh", "Rh", "Rh", "Rh", "Rh", "Rh", "Rh", "Rh", "Rh", "Rh", "Rh", "Rh", "Rh", "Rh", "Rh", "Rh", "Rh", "Rh", "Rh", "Rh", "Rh", "Rh", "Rh", "Rh", "Rh", "Rh", "Rh", "Rh", "Rh", "Rh", "Rh", "Rh", "Rh"], "positions_angstrom": [[-2.983, -3.444, 5.5], [-4.475, -0.861, 5.5], [-5.967, 1.723, 5.5], [0.0, -3.444, 5.5], [-1.492, -0.861, 5.5], [-1.492, -6.028, 5.5], [-5.967, -3.444, 5.5], [-1.492, -4.306, 5.5], [-2.983, -1.722, 5.5], [-4.475, 0.862, 5.5], [-5.967, -1.722, 5.5], [0.0, -1.722, 5.5], [0.0, -6.889, 5.5], [-4.475, -4.306, 5.5], [-2.984, -5.167, 7.028], [-4.475, -2.584, 7.028], [-5.967, 0.0, 7.028], [-0.0, -5.167, 7.028], [-1.492, -2.584, 7.028], [-2.984, 0.0, 7.028], [1.492, -7.751, 7.028], [-2.983, -3.445, 8.507], [-4.475, -0.861, 8.507], [-5.967, 1.722, 8.507], [0.0, -3.445, 8.507], [-1.492, -0.861, 8.507], [-1.492, -6.029, 8.507], [-5.967, -3.445, 8.507], [-1.492, -4.306, 8.507], [-2.983, -1.722, 8.507], [-4.475, 0.861, 8.507], [-5.967, -1.722, 8.507], [0.0, -1.722, 8.507], [0.0, -6.89, 8.507], [-4.475, -4.306, 8.507], [-2.985, -5.177, 10.011], [-4.473, -2.581, 10.011], [-5.958, -0.002, 10.01], [-0.008, -5.167, 10.01], [-1.493, -2.586, 10.012], [-2.984, 0.008, 10.01], [0.0, -0.001, 10.007], [-2.985, -3.446, 11.528], [-4.465, -0.861, 11.558], [-5.971, 1.714, 11.538], [-0.004, -3.448, 11.511], [-1.486, -0.862, 11.508], [-1.495, -6.026, 11.57], [-5.97, -3.442, 11.538], [-1.503, -4.311, 11.553], [-2.983, -1.721, 11.535], [-4.473, 0.858, 11.574], [-5.962, -1.725, 11.516], [0.004, -1.727, 11.538], [0.004, -6.884, 11.527], [-4.481, -4.308, 11.508], [-3.053, -5.14, 12.971], [-4.471, -2.615, 12.956], [-5.994, -0.059, 12.963], [0.018, -5.124, 12.967], [-1.487, -2.565, 12.942], [-2.909, -0.015, 12.965], [-0.006, 0.005, 12.955], [-3.971, -9.529, 15.038], [-4.884, -4.346, 15.02], [-8.892, -7.82, 15.039], [-4.439, -6.888, 15.093], [-9.828, -2.647, 15.145], [-6.39, -8.655, 15.003], [-9.455, -5.24, 15.156], [-7.408, -3.579, 15.08], [-6.957, -6.124, 15.009], [-5.423, -9.85, 17.322], [-6.393, -4.668, 17.329], [-2.944, -10.681, 17.331], [-5.916, -7.241, 17.313], [-3.91, -5.5, 17.34], [-7.902, -8.959, 17.329], [-3.46, -8.107, 17.344], [-8.889, -3.816, 17.351], [-8.415, -6.388, 17.324], [-8.402, -2.364, 19.518], [-7.905, -4.948, 19.518], [-5.916, -3.226, 19.518], [-7.408, -7.532, 19.518], [-5.419, -5.809, 19.518], [-3.43, -4.087, 19.518], [-4.922, -8.393, 19.518], [-2.933, -6.67, 19.518], [-2.435, -9.254, 19.518], [-3.927, -9.541, 21.705], [-4.922, -4.374, 21.705], [-8.899, -7.819, 21.705], [-4.424, -6.958, 21.705], [-9.894, -2.651, 21.705], [-6.413, -8.68, 21.705], [-9.397, -5.235, 21.705], [-7.408, -3.513, 21.705], [-6.91, -6.096, 21.705]]}, "work_of_adhesion_is_capped": "The calculated work to part is larger than the metal's own work of cohesion, so the work of adhesion is the latter. The work to part is the interface's, and a margin of under about 0.1 J/m² doesn't settle which would break first.", "notes_on_the_results": {"warnings": ["By PET-MAD's energies of known phases, these two would react, by 0.15 eV an atom. This is their contact before any new phase has grown."]}, "run_times": ["search of a film's placings with PET-MAD (99 atoms): 39 s on 16 vCPUs (AMD EPYC).", "r²SCAN+rVV10 relaxation of a slab, 5 runs (36 to 99 atoms): 36 to 199 s each on 16 vCPUs (Intel Xeon)."]}